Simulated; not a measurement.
{"formula": "KNiPO4", "space_group": "Pna2_1", "property": "band gap and magnetic moments under pressure", "method": {"name": "r²SCAN+U (U = 2.4 eV on Ni), from cells of slightly less and more volume with the shape and atoms relaxed, at 0 K", "program": "dft", "known_error": "In our tests of r²SCAN on nine mostly stiff crystals without moments, the gap's dE/d ln V was on average 1.0 eV from the measured one and its dE/dP 7 meV per GPa, though a soft crystal's error per GPa can be many times that, and those tests say nothing of a magnet's slopes."}, "notes": ["The remaining notes are on the crystal's structure and ground state.", "A real form can lie above another if it is made at high pressure or temperature. DFT can also misrank two forms, as r²SCAN puts rutile above anatase, and hcp Co above bcc.", "In our tests on oxides of divalent Mn or Ni, the gap in r²SCAN with a U was mostly too narrow, by up to 1.8 eV.", "r²SCAN+U can choose the wrong magnetic order, or give one to a crystal that really has none."], "caution": "Some of these results are doubtful; see the notes after them.", "structure": {"cell": {"a": 8.653, "b": 9.251, "c": 4.906}, "sites": [["K", "4a", -0.0006, 0.1849, 0], ["Ni", "4a", 0.154, 0.5427, 0.023], ["P", "4a", 0.2095, 0.374, 0.4569], ["O", "4a", 0.0478, 0.4161, 0.3342], ["O", "4a", 0.1827, 0.9826, 0.8121], ["O", "4a", 0.2121, 0.3858, 0.7679], ["O", "4a", 0.2459, 0.2181, 0.3731]], "relaxed_in": "r²SCAN+U (U = 2.4 eV on Ni)", "starting_structure": "a measured one from the Crystallography Open Database"}, "values": {"gap_slope_with_pressure_meV_per_GPa": -9.1, "gap_slope_with_log_volume_eV": 0.53, "least_direct_gap_slope_with_log_volume_eV": 0.46, "log_moment_slope_with_log_volume": 0.03, "hydrostatic_bulk_modulus_GPa": 58.9}, "ground_state": {"method": "r²SCAN+U", "program": "dft", "energy_above_hull_meV_per_atom": 28, "band_gap_eV": 3.53, "magnetic_order": "antiferromagnetic"}, "notes_on_the_results": {"notes": ["With 2% less and more volume (steps of 0.02 in ln V), and the shape and atoms relaxed, in the same magnetic order, the pressure changes by +1.23 and −1.12 GPa, which is a bulk modulus of 58.9 GPa. Each 1% of volume changes a by 0.37%, b by 0.32% and c by 0.31%.", "The r²SCAN+U gap changes by −12 meV when squeezed and by +9 meV when stretched, so dE/d ln V is 0.53 eV and dE/dP is −9.1 meV per GPa.", "The least direct gap changes by −11 meV when squeezed and by +8 meV when stretched, so its dE/d ln V is 0.46 eV and its dE/dP is −7.8 meV per GPa.", "The integral of the spin density's size, which is 0.29 μB per atom, changes by −0.05% when squeezed and by +0.05% when stretched, so d ln m/d ln V is 0.03.", "A slope of under 1 eV in the volume is within the method's error, so even its sign is unsure.", "The remaining notes are on the crystal's structure and ground state.", "The crystal lies 28 meV per atom above another structure of this formula, one from OQMD in space group R-3."]}, "run_times": {"this_property": ["r²SCAN+U relaxation in a fixed cell, 8 runs (28 atoms, 108 k-points, spin-polarised): from 81 s (2 steps) to 3.4 min (4 steps) on 16 vCPUs (AMD EPYC), summing to 18 min.", "r²SCAN+U single point with band energies, 3 runs (28 atoms, 108 k-points, bands at 57 k-points, spin-polarised): 70 to 90 s each on 16 vCPUs (AMD EPYC), summing to 4.0 min.", "Together these used 5.8 vCPU-hours."]}}